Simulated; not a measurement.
{"formula": "Sr3La(CN2)2F5", "space_group": "Cm", "property": "piezoelectric response", "method": {"name": "r²SCAN, from the Berry phases and stresses of strained cells, the Born charges and the vibrations at Γ, at 0 K", "program": "dft", "known_error": "In our tests of r²SCAN on three crystals like wurtzite, d₃₃ was 2 to 20% from the measured one, and a soft crystal's coefficients, or those whose electrons' and atoms' parts largely cancel, can be much further off."}, "notes": ["The coefficients are the independent ones of one domain, in Voigt's notation, with x along a and y in the plane of a and b. e is for a held strain, and d for a free crystal. Both change sign in the inverted crystal.", "The remaining notes are on the crystal's structure and ground state.", "The gap in r²SCAN is typically 20 to 30% too narrow, by our tests."], "structure": {"cell": {"a": 6.573, "b": 11.541, "c": 6.548, "beta": 119.81}, "sites": [["Sr", "2a", 0, 0, 0], ["Sr", "4b", 0.1735, 0.3418, 0.3314], ["La", "2a", 0.3319, 0, 0.6646], ["C", "4b", 0.1861, 0.2486, 0.8235], ["N", "4b", 0.1132, 0.3363, 0.7015], ["N", "4b", 0.2604, 0.1604, 0.9427], ["F", "2a", 0.4129, 0, 0.3367], ["F", "2a", 0.6592, 0, 0.0682], ["F", "2a", 0.924, 0, 0.5884], ["F", "4b", 0.061, 0.1383, 0.336]], "relaxed_in": "r²SCAN", "starting_structure": "a calculated one from the Materials Project"}, "values": {"largest_longitudinal_e_C_per_m2": 0.56, "largest_longitudinal_d_pC_per_N": 11.3, "largest_shear_d_pC_per_N": 24.0, "size_of_hydrostatic_d_pC_per_N": 2.3, "largest_longitudinal_g_mV_m_per_N": 101, "largest_thickness_coupling_k2_percent": 2.6, "largest_shear_thickness_coupling_k2_percent": 9.2, "largest_clamped_film_e31f_C_per_m2": 0.62, "largest_harvesting_figure_GPa": 3.5, "e_C_per_m2": {"e11": -0.2, "e12": -0.43, "e13": 0.04, "e15": 0.16, "e24": 0.02, "e26": -0.45, "e31": 0.09, "e32": -0.08, "e33": 0.11, "e35": -0.04}, "d_pC_per_N": {"d11": -1.0, "d12": -4.8, "d13": 3.6, "d15": 5.2, "d24": 1.0, "d26": -24.0, "d31": 0.7, "d32": -1.7, "d33": 1.6, "d35": -0.9}, "elastic_constants_GPa": {"C11": 131, "C12": 53.1, "C13": 49.8, "C22": 139, "C23": 75.0, "C33": 124, "C44": 36.1, "C55": 34.9, "C66": 18.9, "C15": 0.6, "C25": 5.9, "C35": 1.3, "C46": 0.6}}, "ground_state": {"method": "r²SCAN", "program": "dft", "energy_above_hull_meV_per_atom": 0, "magnetic_order": "none"}, "notes_on_the_results": {"notes": ["The longitudinal e is largest in size along (x, y, z) = (−0.64, 0.77, 0.09), at +0.56 C/m². Of that, +0.08 comes from the electrons with the atoms held, and +0.48 from the atoms' shifts.", "A plate's most nearly longitudinal thickness vibration has a coupling k² of up to 2.6%, with the plate's normal along (x, y, z) = (−0.67, 0.73, 0.12). Along it, the static permittivity with the cell held is 11.6, and the stiffness against stretching is 113 GPa. A shear thickness vibration's k² is up to 9.2%, with the normal along b. Its motion is along (x, y, z) = (1.00, 0.00, −0.03), with an e of 0.45 C/m² in size and a stiffness at zero field of 18.9 GPa. The static permittivity along that normal is 12.1.", "In a film that its substrate holds in the plane, the transverse coefficient e₃₁,f, which is the charge on its faces for a stretch in the plane, is up to 0.62 C/m² in size, with the film's normal along (x, y, z) = (0.42, 0.90, 0.12). With that normal, e₃₁,f is +0.62 C/m² for a stretch along (x, y, z) = (0.87, −0.44, 0.23), against +0.24 for one across that. Of the +0.62, +0.13 comes from the electrons with the atoms held, and +0.49 from the atoms' shifts, to which the vibration at 93 cm⁻¹ (44% Sr, 35% N and 13% La, by kinetic energy) gives +0.48. The harvesting figure e₃₁,f²/ε is up to 3.5 GPa, with the normal along (x, y, z) = (0.43, 0.89, 0.11), where the film's relative permittivity is 12.4.", "In size, the largest longitudinal d is 11.3 pC/N, along (x, y, z) = (0.59, 0.81, −0.04). The largest voltage coefficient g of a plate with electrodes on its faces, which is d over the free crystal's permittivity, both along its normal, is 101 mV m/N, along (x, y, z) = (0.61, 0.79, −0.08). The largest shear coefficient of any cut is 24.0 pC/N in size, with the field along b, and the shear in a plane that contains the field. The hydrostatic coefficient, which is the polarisation that an equal pressure on all sides gives, is 2.3 pC/N in size."]}, "run_times": {"this_property": ["r²SCAN DFPT Γ-point phonons, permittivity and Born charges with their ground state (15 atoms, 48 k-points, further k-points of its own for the field's response): 49 s on 16 vCPUs (Intel Xeon).", "r²SCAN single point with Berry-phase polarisation, 9 runs (15 atoms, 4×4×4 k-mesh): 15 to 22 s each on 4 vCPUs (Intel Xeon), summing to 2.8 min.", "Together these used 24 vCPU-minutes."]}}